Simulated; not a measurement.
{"formula": "K2Ag2TiS4", "space_group": "C222", "property": "refractive index and optical absorption", "method": {"name": "r²SCAN+rVV10 by independent particles, moved to HSE06's gap, without excitons, local fields, phonons or spin–orbit coupling", "program": "dft", "known_error": "In our tests on 54 crystals with direct gaps over 1.2 eV, it missed the refractive index measured below the gap by 3% on average, while Abbe numbers were about a quarter too high, and absorption near the edge was often only half the measured."}, "notes": ["The onsets share the error of HSE06's gap. In our tests on nine compounds of Cu with an early transition metal, HSE06 was usually too wide, by 0.3 eV on average, and in two such oxides of Ag it was within 0.25.", "Coordinates of k are in the reciprocal axes of the conventional cell.", "The remaining notes are on the crystal's structure and ground state.", "r²SCAN+rVV10 puts Cu's and Ag's filled d levels too high, so such a compound's gap is typically 0.6 to 1.1 eV too narrow, and can close."], "caution": "Some of these results are doubtful; see the notes after them.", "values": {"refractive_index_at_long_wavelengths": 2.25, "electronic_permittivity": 5.05, "refractive_index_at_589_nm": 2.4, "refractive_index_at_589_nm_by_polarisation": {"along a": 2.42, "along b": 2.38, "along c": 2.41}, "birefringence_at_long_wavelengths": 0.042, "birefringence_at_589_nm": 0.044, "abbe_number": null, "onset_of_direct_absorption_at_1_per_μm_eV": 2.9, "onset_above_band_gap_eV": 0.48, "onset_of_direct_absorption_at_10_per_μm_eV": 3.39, "direct_absorption_at_589_nm_per_μm": 0, "efficiency_of_an_ideal_solar_cell_0.5_μm_thick_by_direct_absorption_percent": 4.7}, "structure": {"cell": {"a": 5.891, "b": 12.832, "c": 5.855}, "sites": [["K", "4k", 0.25, 0.25, 0.2634], ["Ag", "2a", 0, 0, 0], ["Ag", "2c", 0.5, 0, 0.5], ["Ti", "2b", 0, 0.5, 0], ["S", "8l", 0.2182, 0.39, 0.7818]], "relaxed_in": "r²SCAN+rVV10", "starting_structure": "a guess, made by putting other elements into a structure that a learned potential had relaxed, and scaling its cell"}, "ground_state": {"method": "r²SCAN+rVV10", "program": "dft", "energy_above_hull_meV_per_atom": 0, "magnetic_order": "none"}, "notes_on_the_results": {"notes": ["Every transition is moved up by 0.76 eV, which makes the least direct gap 2.85 eV, as in HSE06. The band gap in HSE06 is 2.42 eV, and without phonons nothing is absorbed between the two.", "The transition across r²SCAN+rVV10's least direct gap, at the zone-boundary point k = (0, 0, 0.5), is weak: its Kane energy 2|p|²/m is 0.18 eV, as a mean over polarisations (0.53 along a, 0.00 along b and 0.00 along c). No transition at that point up to 3.0 eV higher has a mean Kane energy of 1 eV.", "Some polarisation reaches 1 per μm at 2.88 eV, and at 3.22 eV all of them do, a spread of 0.34 eV. By axis, it is first reached at 2.88 eV along a, 2.90 eV along b and 3.22 eV along c.", "Up to 10 eV, the mean ε₂, smoothed by 0.1 eV, has peaks of 6.0 at 4.0 eV, 6.9 at 5.3 eV and 5.1 at 8.4 eV.", "The mean index rises by 0.1536 from 656 to 486 nm, for an Abbe number of 9.1, which doesn't count, since with phonons the crystal would absorb some of that light across its indirect gap.", "Sunlight (AM1.5G) offers 7.2 mA/cm² above the band gap of 2.42 eV, of which a film 500 nm thick on a mirror, with no reflection at its front, absorbs 2.5 by direct transitions. With only the radiative loss of a perfect absorber with that gap, a film's efficiency would be 4.7%. With so indirect a gap a real film also absorbs with a phonon's help, as silicon does, and could be far more efficient."]}, "run_times": {"this_property": ["HSE06 single point with band energies (9 atoms, 48 k-points, bands at 6 k-points): 23 s on 16 vCPUs (Intel Xeon).", "r²SCAN+rVV10 single point with independent-particle optics (9 atoms, 96 k-points, 48-point k-mesh for the optics, 92 bands, k·p interpolation between the k-points): 60 s on 4 vCPUs (Intel Xeon).", "r²SCAN+rVV10 single point with independent-particle optics (9 atoms, 96 k-points, 1 k-point for the optics, 22 empty bands): 43 s on 4 vCPUs (Intel Xeon).", "Together these used 13 vCPU-minutes."]}}